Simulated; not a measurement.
{"formula": "C6H20Cl2N4O4S", "space_group": "C2/c", "property": "Bader charges", "method": {"name": "r²SCAN+rVV10, with Bader's analysis of the density", "program": "our DFT code", "known_error": "In our tests on over 100 crystals, our DFT code's and VASP's mean charges of an element differed by 0.01 e in the median, and by about 0.3 e at most, in perchlorates, where our DFT code's match a calculation with all the electrons."}, "notes": ["Sites are numbered by element in the order of the structure's list, and are given only where an element's atoms differ by 0.05 e or more.", "A Bader charge is not an oxidation state: in a salt it's usually smaller, and in an alloy it also counts how the atoms share the space.", "Our own script averages the atoms' charges, and gives any maximum of the density on a bond between two like atoms of a non-metal or metalloid to those atoms.", "The remaining notes are on the crystal's structure and ground state.", "In a crystal of molecules, the gap in r²SCAN+rVV10 was typically 35 to 45% narrower than by G₀W₀ in our tests."], "structure": {"cell": {"a": 11.586, "b": 17.292, "c": 6.542, "beta": 90.03}, "sites": [["C", "8f", 0.1671, 0.0628, 0.2665], ["C", "8f", 0.176, 0.3691, 0.9127], ["C", "8f", 0.2025, 0.348, 0.5434], ["H", "8f", 0.1077, 0.2021, 0.3396], ["H", "8f", 0.1093, 0.0679, 0.397], ["H", "8f", 0.1203, 0.0595, 0.1225], ["H", "8f", 0.123, 0.42, 0.8896], ["H", "8f", 0.1251, 0.195, 0.0904], ["H", "8f", 0.1239, 0.3167, 0.9089], ["H", "8f", 0.15, 0.2966, 0.5661], ["H", "8f", 0.2231, 0.0128, 0.2839], ["H", "8f", 0.2252, 0.3733, 0.054], ["H", "8f", 0.231, 0.1577, 0.5733], ["O", "8f", 0.0166, 0.211, 0.5677], ["O", "8f", 0.1037, 0.1117, 0.7811], ["N", "8f", 0.1688, 0.2034, 0.2251], ["N", "8f", 0.2387, 0.1349, 0.2574], ["S", "4e", 0, 0.8399, 0.25], ["Cl", "8f", 0.1096, 0.4242, 0.4659]], "relaxed_in": "r²SCAN+rVV10", "starting_structure": "a measured one from the Crystallography Open Database"}, "values": {"mean_charges_e": {"C": 0.26, "H": 0.19, "O": -1.44, "N": -0.75, "S": 4.04, "Cl": -0.27}, "charges_of_unlike_sites_e": {"C1": 0.21, "C2": 0.22, "C3": 0.34, "H1": 0.46, "H2": 0.09, "H3": 0.11, "H4": 0.07, "H5": 0.46, "H6": 0.11, "H7": 0.18, "H8": 0.09, "H9": 0.12, "H10": 0.18}, "mean_basin_volumes_Å3": {"C": 8.8, "H": 4.8, "O": 16.8, "N": 10.8, "S": 3.6, "Cl": 30.0}}, "ground_state": {"method": "r²SCAN+rVV10", "program": "our DFT code", "energy_above_hull_meV_per_atom": 286, "magnetic_order": "none"}, "run_times": {"this_property": ["Our DFT code, r²SCAN+rVV10 single point with Bader charges (74 atoms, 72 k-points): 20 s on 16 vCPUs (AMD EPYC)."]}}